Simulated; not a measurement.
{"what": "The passage of one Cu atom through monolayer 1T-SnS₂ with one S vacancy in the upper face.", "series": ["Metals through monolayer 1T-SnS₂ with one S vacancy in the upper face (the metal changes)", "Cu through openings in monolayer 1T-SnS₂ (the opening changes)", "Cu through sheets with one chalcogen vacancy in the upper face (the sheet changes)"], "method": "Plane-wave PAW DFT in our DFT code, with a smooth cutoff about 450 eV, Gaussian smearing of 0.01 eV, a dipole correction and a search for lower electronic states at each minimum and top. Structures, and every value that names no other method, are from r²SCAN+rVV10 on Γ alone, at its own lattice constant. The values of HSE06+rVV10, rev-vdW-DF2, RPBE are single points at those structures, and not their own minima or saddles. HSE06's rVV10 has our DFT code's own fitted damping. RPBE has no dispersion. Each value under energies includes the change that r²SCAN+rVV10 gave on a Γ-centred 3×3 k-mesh. The periodic cell is neutral, with one guest, and the sheet free-standing, with no substrate, metal film or field. Energies are static, with no zero-point or thermal terms, and with collinear spin and no spin–orbit coupling.", "search": "The learned potential PET-MAD-S 1.6 proposed the structures: it dropped the atom on up to ten spots of each face (or of one, where they're alike) and put it at 16 random places in the sheet, all within 2.7 Å of the defect's middle, and relaxed 15 ways through, of which 1 had its minima relaxed in DFT. The minima and tops given here were then relaxed in r²SCAN+rVV10, with every atom free and the cell fixed, the tops by a climbing elastic band. The atom was also dropped into the widest channel in r²SCAN+rVV10 itself. The path is the lowest over all those hops, which may be joined through copies by symmetry. Hops that looked far lower than the highest weren't climbed. No path was tried on which the atom stays behind in place of one of the sheet's, so a lower route may exist.", "lab_check": "The barriers are unchecked, as we found no measured one for a metal's passage through a known opening. Against related measurements, mostly on supported sheets or bulk crystals, r²SCAN+rVV10 missed two of our marks. Taking a top under the free atom's energy plus 0.3 eV as passable, it gave 4 of 5 reported outcomes (3 of them inferred with DFT's help), but not the only one that was blocked, Au at bilayer silica. For K on graphene it gave a binding 46% (0.46 eV) stronger, and a height just over 7% lower, than those on graphite, against marks of 25% and 7%. It met our marks on 6 bond lengths in graphene's holes (1.2% off on average; 4 are EXAFS fits of N-doped carbon powders) and on adatoms' sites and magnetism (5 of 6 right, but not Co's site).", "known_errors": "The search can miss a lower path or minimum. A second one, with other random starts and twice the effort, moved 5 of 58 random cases' barriers by over 0.1 eV: one down by 0.4 eV (53%), and four up by 8 to 14%. Another learned potential led DFT to a barrier over 0.1 eV lower in 2 of 27 (by 4 to 5%), and to such a deeper minimum in 1 of 28 (by 7% of its binding). Cells about twice as large moved 10 barriers by 0.05 eV on average (1.5% of their mean, but 45% of the smallest), and their binding energies by up to 7%, though the cases that depend most on the k-mesh weren't among them. In 4 cases VASP, on the same structures, differed by up to 0.02 eV in the barrier (at most 8%) and up to 0.13 eV in the binding energy (29% of that one).", "definitions": "A minimum counts if the guest has pulled none of the sheet's atoms from its place and lies within 3.5 Å of the defect's axis, or else only where no other was found. A landing is the lowest such one that an atom dropped from that side relaxed into, which can lie within the sheet, or at which the proposed paths stopped at over 2.0 Å from the middle on that side, if the way from there has the same top. A barrier is the path's top over that landing, so it leaves out the energy to get away again afterwards. The binding energy is the free atom's and the empty sheet's, less that of the deepest minimum that counts, which needn't lie on the path. A height is over the sheet's middle plane, as that lies about the atom. The solid metal is fcc Cu. An atom is out of its place if it has lost over half of its bonds or, except at a landing, if the guest has taken its site. Such exchanges weren't searched for, and can lie much deeper.", "empty_sheet": {"cell": "Sn16S31", "unstrained_lattice_constant_A": 3.655, "faces_are_alike": false, "widest_straight_channel_radius_to_the_nuclei_A": 1.97, "cell_moment_muB": {"r²SCAN+rVV10": 0.0, "HSE06+rVV10": 0.0, "rev-vdW-DF2": 0.0, "RPBE": 0.0}, "highest_filled_and_lowest_empty_level_from_the_upper_vacuum_eV": {"r²SCAN+rVV10": [-6.21, -5.1], "HSE06+rVV10": [-6.47, -4.92]}, "about": "This is the lowest form that was found from starts near the plain cut. One whose atoms have hopped to other sites could be lower.", "largest_move_as_the_opening_relaxed_A": 0.54}, "free_atom_moment_muB": {"r²SCAN+rVV10": 1.0, "HSE06+rVV10": 1.0, "rev-vdW-DF2": 1.0, "RPBE": 1.0}, "energies": {"barrier_from_above_eV": {"r²SCAN+rVV10": 1.18, "HSE06+rVV10": 1.1, "rev-vdW-DF2": 1.29, "RPBE": 1.41}, "barrier_from_below_eV": {"r²SCAN+rVV10": 1.89, "HSE06+rVV10": 1.69, "rev-vdW-DF2": 1.94, "RPBE": 1.99}, "binding_energy_eV": {"r²SCAN+rVV10": 4.07, "HSE06+rVV10": 3.4, "rev-vdW-DF2": 3.63, "RPBE": 2.99}, "top_over_the_free_atom_eV": {"r²SCAN+rVV10": -2.18, "HSE06+rVV10": -1.71, "rev-vdW-DF2": -1.68, "RPBE": -1.0}, "deepest_minimum_over_the_solid_metal_eV": {"r²SCAN+rVV10": 0.07}, "top_over_the_solid_metal_eV": {"r²SCAN+rVV10": 1.96}, "deepest_minimum_over_an_adatom_on_the_perfect_sheet_eV": {"r²SCAN+rVV10": -0.9, "HSE06+rVV10": -0.85, "rev-vdW-DF2": -0.77, "RPBE": -0.78}, "top_over_an_adatom_on_the_perfect_sheet_eV": {"r²SCAN+rVV10": 0.98, "HSE06+rVV10": 0.84, "rev-vdW-DF2": 1.17, "RPBE": 1.22}}, "rates": {"about": "log₁₀ of the passages a second of an atom at the upper landing, by Arrhenius's law with an assumed, and not calculated, attempt frequency of 10¹³ per second. It leaves out getting away on the far side, and the atom's leaving by easier ways.", "at_100_C": {"r²SCAN+rVV10": -2.9, "HSE06+rVV10": -1.9, "rev-vdW-DF2": -4.4, "RPBE": -6.0, "spread_in_decades": 4.2}, "at_400_C": {"r²SCAN+rVV10": 4.2, "HSE06+rVV10": 4.8, "rev-vdW-DF2": 3.3, "RPBE": 2.4, "spread_in_decades": 2.3}}, "landing_from_above": {"height_A": 1.84, "nearest_neighbours_A": {"S": [2.14, 2.14], "Sn": [2.5]}, "guest_hirshfeld_moment_muB": 0.17, "guest_bader_charge_e": 0.42, "sheet_bonds_opened": ["S–Sn from 2.54 to 3.45 Å", "S–Sn from 2.57 to 3.35 Å"], "largest_move_of_a_sheet_atom_A": 0.56, "cell_moment_muB": {"r²SCAN+rVV10": 1.0, "HSE06+rVV10": 1.0, "rev-vdW-DF2": 1.0, "RPBE": 1.0}, "highest_filled_and_lowest_empty_level_from_the_upper_vacuum_eV": {"r²SCAN+rVV10": [-5.76, -5.44], "HSE06+rVV10": [-6.0, -5.29]}}, "landing_from_below": {"nearest_neighbours_A": {"S": [2.18, 2.2, 2.2], "Sn": [2.64]}, "guest_hirshfeld_moment_muB": 0.04, "guest_bader_charge_e": 0.47, "sheet_bonds_opened": ["S–Sn from 2.64 to 3.79 Å"], "largest_move_of_a_sheet_atom_A": 0.67, "cell_moment_muB": {"r²SCAN+rVV10": 1.0, "HSE06+rVV10": 1.0, "rev-vdW-DF2": 1.0, "RPBE": 1.0}, "highest_filled_and_lowest_empty_level_from_the_upper_vacuum_eV": {"r²SCAN+rVV10": [-5.48, -5.13], "HSE06+rVV10": [-5.65, -4.97]}}, "top_of_the_path": {"height_A": 0.44, "nearest_neighbours_A": {"S": [2.39], "Sn": [2.41, 2.48, 2.49]}, "guest_hirshfeld_moment_muB": 0.11, "guest_bader_charge_e": 0.09, "sheet_bonds_opened": ["S–Sn from 2.55 to 3.08 Å"], "largest_move_of_a_sheet_atom_A": 0.76, "cell_moment_muB": {"r²SCAN+rVV10": 1.0, "HSE06+rVV10": 1.0, "rev-vdW-DF2": 1.0, "RPBE": 1.0}, "highest_filled_and_lowest_empty_level_from_the_upper_vacuum_eV": {"r²SCAN+rVV10": [-5.72, -5.39], "HSE06+rVV10": [-5.96, -5.24]}, "energy_of_bending_the_sheet_alone_eV": 1.2}, "path": {"about": "From above to below, in r²SCAN+rVV10, without the finer mesh. Energies count from the landing from above, and the images' include the smearing's entropy.", "steps": [{"minimum_eV": 0.0, "height_A": 1.84, "nearest_neighbours_A": {"S": [2.14, 2.14], "Sn": [2.5]}}, {"hop": "climbed", "top_eV": 0.6, "images_height_A": [1.84, 1.96, 1.95, 1.66, 1.53, 1.49], "images_eV": [0.0, 0.22, 0.6, 0.52, 0.5, 0.44], "images_cell_moment_muB": [1.0, 1.0, 1.0, 1.0, 1.0, 1.0]}, {"minimum_eV": 0.44, "height_A": 1.49, "nearest_neighbours_A": {"S": [2.33], "Sn": [2.63, 2.65, 2.7]}}, {"hop": "climbed", "top_eV": 1.17, "images_height_A": [1.49, 1.19, 0.44, -0.3, -0.81, -0.99, -1.69, -2.15, -1.89], "images_eV": [0.44, 0.74, 1.17, 0.57, 0.01, 0.02, -0.2, -0.56, -0.68], "images_cell_moment_muB": [1.0, 1.0, 1.0, 1.0, 1.0, 1.0, 1.0, 1.0, 1.0]}, {"minimum_eV": -0.68, "nearest_neighbours_A": {"S": [2.18, 2.2, 2.2], "Sn": [2.64]}}], "crosses_this_far_from_the_axis_A": 0.2}, "structures": {"about": "Cartesian positions in Å, from r²SCAN+rVV10, of the guest and of 24 of the sheet's atoms about its way.", "cell": [[14.62, 0.0, 0.0], [-7.31, 12.662, 0.0], [0.0, 0.0, 17.0]], "empty": ["Sn -1.66 0.96 0.51", "S -1.89 -1.12 -1.50", "S -1.78 3.39 1.67", "S -3.45 1.99 -1.14", "Sn 1.84 -5.31 -0.04", "Sn -0.08 -2.30 -0.35", "S 1.70 -3.05 1.30", "S 0.00 -4.39 -1.63", "Sn 1.95 1.22 -0.35", "S 3.49 0.05 1.30", "S 1.73 -1.00 -1.58", "Sn -0.02 4.22 0.03", "S 1.86 3.09 1.40", "S 0.03 2.20 -1.50", "Sn 3.62 -2.09 -0.10", "S 3.64 -4.22 -1.51", "Sn 5.52 1.06 -0.05", "S 5.47 -1.04 -1.51", "S 3.81 2.20 -1.63", "S -3.83 -0.15 1.67", "Sn -1.86 -5.31 -0.01", "Sn -3.67 -2.10 0.03", "S -1.75 -3.16 1.40", "S -3.67 -4.22 -1.45"], "landing_from_above": ["Cu -0.01 -2.74 1.71", "Sn -1.71 0.96 0.29", "S -2.13 -1.15 -1.74", "S -1.75 3.27 1.58", "S -3.52 2.03 -1.26", "Sn 1.84 -5.28 0.11", "Sn -0.12 -1.91 -0.64", "S 2.06 -3.24 1.68", "S 0.00 -4.29 -1.44", "Sn 2.00 1.23 -0.45", "S 3.45 0.08 1.28", "S 1.91 -0.99 -1.73", "Sn 0.00 4.21 -0.03", "S 1.85 3.06 1.33", "S 0.06 2.17 -1.60", "Sn 3.65 -2.11 -0.01", "S 3.62 -4.23 -1.42", "Sn 5.53 1.07 -0.06", "S 5.45 -1.05 -1.49", "S 3.86 2.23 -1.67", "S -3.79 -0.11 1.60", "Sn -1.85 -5.27 0.11", "Sn -3.71 -2.10 0.02", "S -2.08 -3.28 1.71", "S -3.66 -4.25 -1.39"], "landing_from_below": ["Cu -1.85 1.10 -1.48", "Sn -1.41 0.86 1.11", "S -1.85 -1.10 -1.56", "S -1.86 3.31 1.62", "S -3.77 2.17 -1.54", "Sn 1.84 -5.32 -0.06", "Sn 0.00 -2.30 -0.38", "S 1.72 -3.11 1.33", "S -0.01 -4.38 -1.65", "Sn 1.84 1.10 0.00", "S 3.70 -0.07 1.49", "S 1.81 -1.07 -1.56", "Sn -0.01 4.24 0.05", "S 1.82 3.25 1.54", "S 0.02 2.22 -1.48", "Sn 3.65 -2.10 -0.05", "S 3.65 -4.21 -1.50", "Sn 5.48 1.06 0.02", "S 5.48 -1.04 -1.48", "S 3.65 2.12 -1.43", "S -3.75 -0.05 1.56", "Sn -1.85 -5.31 -0.05", "Sn -3.65 -2.09 -0.02", "S -1.73 -3.09 1.34", "S -3.67 -4.21 -1.48"], "top_of_the_path": ["Cu 0.32 -0.34 0.37", "Sn -1.73 1.07 0.30", "S -1.96 -1.21 -1.81", "S -1.81 3.25 1.66", "S -3.48 2.04 -1.29", "Sn 1.87 -5.34 -0.05", "Sn -0.18 -2.51 -0.72", "S 1.63 -3.14 1.24", "S 0.01 -4.62 -1.81", "Sn 1.96 1.43 0.38", "S 3.75 -0.05 1.58", "S 1.68 -1.03 -1.47", "Sn -0.01 4.31 0.12", "S 1.91 3.47 1.75", "S 0.11 2.32 -1.32", "Sn 3.55 -2.08 -0.02", "S 3.63 -4.21 -1.50", "Sn 5.52 1.05 0.08", "S 5.41 -1.01 -1.45", "S 3.64 2.14 -1.30", "S -3.71 -0.15 1.48", "Sn -1.87 -5.36 -0.13", "Sn -3.67 -2.11 -0.19", "S -1.74 -3.15 1.18", "S -3.70 -4.29 -1.57"]}, "run_times": ["relaxation with r²SCAN+rVV10 in our DFT code (3 atoms): 7 s on 8 vCPUs (AMD EPYC).", "starting structures, relaxed by the learned potential PET-MAD-S 1.6 (47 atoms): 28 s on 4 vCPUs (AMD EPYC).", "r²SCAN+rVV10 relaxations in our DFT code, with searches for lower electronic states, 23 runs (47 to 48 atoms): 24 to 151 s each on 16 vCPUs (AMD EPYC).", "a search for resting places and paths, by the learned potential PET-MAD-S 1.6 (48 atoms): 623 s on 8 vCPUs (AMD EPYC).", "r²SCAN+rVV10 climbing elastic band in our DFT code, with a search for lower electronic states at its top, 2 runs (48 atoms): 357 to 422 s each on 16 vCPUs (AMD EPYC).", "single points in our DFT code, with searches for lower electronic states, by r²SCAN+rVV10, rev-vdW-DF2, RPBE, 5 runs (1 to 48 atoms): 31 to 418 s each on 16 vCPUs (AMD EPYC).", "HSE06+rVV10 single point in our DFT code, started from r²SCAN+rVV10's, with searches for lower electronic states, 5 runs (1 to 48 atoms): 21 to 38 s each on one H200.", "single points in our DFT code, with searches for lower electronic states, by r²SCAN+rVV10 (47 atoms): 78 s on 16 vCPUs (AMD EPYC).", "r²SCAN+rVV10 relaxation of the solid metal in our DFT code (1 atoms): 8 s on 8 vCPUs (AMD EPYC)."]}